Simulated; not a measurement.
{"formula": "C12H12Cu2N2O10", "space_group": "P-1", "property": "band gap and magnetic moments under pressure", "method": {"name": "r²SCAN+rVV10, from cells of slightly less and more volume with the shape and atoms relaxed, at 0 K", "program": "dft", "known_error": "In our tests of r²SCAN on nine mostly stiff crystals without moments, the gap's dE/d ln V was on average 1.0 eV from the measured one and its dE/dP 7 meV per GPa, though a soft crystal's error per GPa can be many times that, and those tests say nothing of a magnet's slopes."}, "notes": ["Its molecules, chains or layers are only weakly bound to one another, so the modulus, and any slope per GPa, is rough.", "The remaining notes are on the crystal's structure and ground state.", "r²SCAN binds monovalent Cu in oxides too weakly against divalent Cu and the metal, by about 0.1 eV for each Cu atom in our test against measurement. So it makes Cu₂O unstable against CuO and Cu, though the real one is stable.", "Without a U, the gap in r²SCAN+rVV10 of a compound with moments on an open d shell can be several times too narrow.", "r²SCAN+rVV10 can choose the wrong magnetic order, or give one to a crystal that really has none."], "caution": "Some of these results are doubtful; see the notes after them.", "values": {"gap_slope_with_pressure_meV_per_GPa": -33.2, "gap_slope_with_log_volume_eV": 0.83, "least_direct_gap_slope_with_log_volume_eV": 0.84, "log_moment_slope_with_log_volume": 0.0, "hydrostatic_bulk_modulus_GPa": 24.9}, "structure": {"cell": {"a": 6.127, "b": 6.66, "c": 9.492, "alpha": 98.82, "beta": 92.91, "gamma": 118.29}, "sites": [["N", "2i", 0.1514, 0.3578, 0.3969], ["H", "2i", 0.2616, 1.0324, 1.0026], ["H", "2i", 0.2632, 0.7056, 1.0253], ["H", "2i", 0.2594, 0.2022, 0.7557], ["H", "2i", 0.3434, 0.9268, 0.8658], ["H", "2i", 0.2515, 0.481, 0.9493], ["H", "2i", 0.422, 0.0863, 0.5427], ["Cu", "2i", 0.1508, 0.4189, 0.2028], ["C", "2i", 0.0626, 0.4307, 0.51], ["C", "2i", 0.0995, 0.3695, 0.6459], ["C", "2i", 0.2311, 0.2447, 0.6529], ["C", "2i", 0.2752, 0.2381, 0.4069], ["C", "2i", 0.3199, 0.18, 0.5353], ["C", "2i", 0.367, 0.1736, 0.2745], ["O", "2i", 0.0258, 0.4196, 0.7648], ["O", "2i", 0.2185, 0.8893, 0.9333], ["O", "2i", 0.2973, 0.5801, 0.0443], ["O", "2i", 0.3187, 0.2403, 0.162], ["O", "2i", 0.484, 0.0645, 0.276]], "relaxed_in": "r²SCAN+rVV10", "starting_structure": "a measured one from the Crystallography Open Database"}, "ground_state": {"method": "r²SCAN+rVV10", "program": "dft", "energy_above_hull_meV_per_atom": 154, "band_gap_eV": 1.49, "magnetic_order": "antiferromagnetic"}, "notes_on_the_results": {"notes": ["With 2% less and more volume (steps of 0.02 in ln V), and the shape and atoms relaxed, in the same magnetic order, the pressure changes by +0.54 and −0.45 GPa, which is a bulk modulus of 24.9 GPa. Each 1% of volume changes a by 0.34%, b by 0.29% and c by 0.14%, and the angles too.", "The r²SCAN+rVV10 gap changes by −16 meV when squeezed and by +17 meV when stretched, so dE/d ln V is 0.83 eV and dE/dP is −33.2 meV per GPa.", "The least direct gap changes by −16 meV when squeezed and by +17 meV when stretched, so its dE/d ln V is 0.84 eV and its dE/dP is −33.7 meV per GPa.", "The integral of the spin density's size, which is 0.06 μB per atom, changes by 0.00% when squeezed and by 0.00% when stretched, so d ln m/d ln V is 0.00.", "Its elastic constants didn't settle whether the structure is mechanically stable, and these results are for it with its symmetry kept.", "A slope of under 1 eV in the volume is within the method's error, so even its sign is unsure.", "The remaining notes are on the crystal's structure and ground state.", "Its volume ends 7% smaller than in the measured structure from which it began. The calculation leaves out thermal and zero-point expansion."]}, "run_times": {"this_property": ["r²SCAN+rVV10 relaxation in a fixed cell, 11 runs (38 atoms, 144 k-points, spin-polarised): from 3.6 min (6 steps) to 9.2 min (11 steps) on 16 vCPUs (Intel Xeon), summing to 62 min.", "r²SCAN+rVV10 single point with band energies, 3 runs (38 atoms, 144 k-points, bands at 95 k-points, spin-polarised): 99 s to 2.0 min each on 16 vCPUs (Intel Xeon), summing to 5.5 min.", "Together these used 18 vCPU-hours."]}}